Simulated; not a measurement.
{"formula": "BaCe2ZnS5", "space_group": "I4/mcm", "property": "magnetic ground state among collinear orders", "method": {"name": "r²SCAN", "program": "dft", "known_error": "On compounds of Ce, Yb and the actinides in our tests, it told rightly whether a magnet has a net moment or is an antiferromagnet in 29 of 41, and gave moments to 30 of 43 that have no magnetic order."}, "notes": ["The moments are spins alone, and a site's is that within a sphere whose radius is about 0.4 of its atom's shortest bond.", "r²SCAN leaves the 4f electron of trivalent Ce at the Fermi level, which can make an insulator a metal. A partly filled 4f shell has several states in r²SCAN, and a calculation can end in one that is up to 0.1 eV per atom above the lowest.", "Beside the open 4f shell of trivalent Ce, Eu or Yb, the gap in r²SCAN usually opens at the 4f levels, and was 4 to 8 times too narrow in our tests on five oxides.", "The moment on Ce is the spin alone, without the orbital moment, which opposes the spin and is usually larger."], "caution": "Some of these results are doubtful; see the notes after them.", "values": {"magnetic_order": "ferromagnetic", "kind_of_order_is_decided_in_this_method": false, "net_moment_μB_per_formula_unit": 2.0, "magnetisation_T": 0.11, "site_moments_μB": {"Ce": 0.98}, "list_of_orders_from_another_structure_or_filling": [{"order": "spins opposed in all of the Ce–Ce pairs at 3.58 Å, half at 4.19 Å, all at 5.93 Å and all at 7.13 Å", "energy_meV_per_magnetic_atom": -94}, {"order": "spins opposed in all of the Ce–Ce pairs at 3.58 Å, half at 4.19 Å, all at 5.93 Å and none at 7.13 Å", "energy_meV_per_magnetic_atom": -94}, {"order": "spins opposed in all of the Ce–Ce pairs at 3.58 Å, half at 4.19 Å, none at 5.93 Å and half at 7.13 Å", "energy_meV_per_magnetic_atom": -92}, {"order": "spins opposed in half of the Ce–Ce pairs at 3.58 Å, half at 4.19 Å, half at 5.93 Å and half at 7.13 Å", "energy_meV_per_magnetic_atom": -52}, {"order": "parallel spins", "energy_meV_per_magnetic_atom": 0}]}, "structure": {"cell": {"a": 7.925, "c": 13.652}, "sites": [["Ba", "4a", 0, 0, 0.25], ["Ce", "8h", 0.1625, 0.6625, 0], ["Zn", "4b", 0, 0.5, 0.25], ["S", "4c", 0, 0, 0], ["S", "16l", 0.15, 0.65, 0.3643]], "relaxed_in": "r²SCAN", "starting_structure": "a measured one from the Crystallography Open Database"}, "measured": ["Measurements find no magnetic order, down to 0.073 K, by heat capacity, on a single crystal (Ma et al., arXiv:2412.17913, 2024)."], "ground_state": {"method": "r²SCAN", "program": "dft", "energy_above_hull_meV_per_atom": 3}, "notes_on_the_results": {"notes": ["By their coarse meshes of k-points, the list's energies can be several meV off.", "The magnetic order is undecided, since the lowest states are too close to rank with confidence. One of them has opposed spins and no net moment, and the values are for another. The pairs that S bridges at over 140° are Ce–S–Ce at 5.94 Å (180°).", "This is the lowest state found from ten collinear starts. The list's distances and energies, per Ce, are from rougher runs with fewer k-points, on the structure to which parallel spins first relaxed. With the two compared states relaxed and with the full k-points, the best other state (spins opposed in none of the pairs at 3.58 Å, all at 4.19 Å, none at 5.93 Å and none at 7.13 Å) lies 0.8 meV per Ce higher. The gap depends on the order: in r²SCAN and on the same k-points, another state, with opposed spins and no net moment, has a gap that is 0.16 eV wider. The list leaves out further states, from +0.2 up.", "Parallel spins gain 107 meV per Ce by a distortion that changes the crystal's symmetry, to which an opposed order led, and the comparison allows for that. Much of that gain may come from another filling of the f orbitals, and not from the atoms' moves.", "A distortion to a lower symmetry strains the crystal by up to 0.3% and shifts atoms by up to 0.05 Å, which is averaged out in the structure that is given. Before that averaging, Ce has 8 S at 2.80 to 3.13 Å.", "The list is from before parallel spins gained 107 meV per Ce, so its differences hold much of that gain, and aren't couplings of the spins."]}}